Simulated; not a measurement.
{"formula": "GaV4Se8", "space_group": "F-43m", "property": "relaxed structure and ground state", "method": {"name": "BLYP", "program": "dft", "in_general": "The crystal is relaxed with density functional theory in a plane-wave PAW code, using BLYP, a GGA functional, with spin. DFT starts from a learned potential's guess (PET-MAD or PET-OMat) where that lies near the starting structure, and from the starting structure too where the guess goes far. A few collinear magnetic orders are tried wherever a moment survives, and the relaxation keeps the starting symmetry unless such an order lowers it. All this is at 0 K, for perfectly ordered crystals, without zero-point energy, spin–orbit coupling, a Hubbard U or long-range dispersion forces.", "caveats": ["The ground state's runs didn't search the filling of the open d or f shell, so a state of lower energy, perhaps with a gap, may have been missed."]}, "notes": ["The V ions lie on a symmetry axis with their d level partly filled, and no run started from a Jahn–Teller distortion that alternates from ion to ion. So BLYP could have missed a gap that needs such a distortion, or an order of the orbitals or charges."], "values": {"volume_Å3_per_atom": 22.24, "density_g_per_cm3": 5.2, "formation_energy_eV_per_atom": -0.712, "band_gap_eV": 0.0, "magnetic_order": "ferromagnetic", "net_spin_moment_μB_per_formula_unit": 5.0, "largest_atomic_spin_moment_μB": 1.2}, "structure": {"cell": {"a": 10.496}, "sites": [["Ga", "4a", 0, 0, 0], ["V", "16e", 0.3956, 0.3956, 0.3956], ["Se", "16e", 0.1372, 0.1372, 0.1372], ["Se", "16e", 0.628, 0.628, 0.628]], "relaxed_in": "BLYP", "starting_structure": "a measured one from the Crystallography Open Database", "before_relaxation": {"space_group": "F-43m", "cell": {"a": 10.135}, "sites": [["Ga", "4a", 0, 0, 0], ["V", "16e", 0.3966, 0.3966, 0.3966], ["Se", "16e", 0.1363, 0.1363, 0.1363], ["Se", "16e", 0.6322, 0.6322, 0.6322]]}}, "measured": ["Measured at an unlisted temperature: a = 10.135 Å (Haeuseler et al., International Journal of Inorganic Materials 3, 409, 2001; COD 1526225). The relaxed volume is 11.1% larger. In the measured cell, the relaxed fractional coordinates put every atom within 0.08 Å of its measured place."], "notes_on_the_results": {"notes": ["Relaxed GaV₄Se₈: space group F-43m, 13 atoms in the primitive cell, 22.24 Å³ per atom, 5.20 g/cm³", "Neighbours: Ga has 4 Se at 2.49 Å [GaSe₄ tetrahedron]. V has 6 Se (3 at 2.46 and 3 at 2.76 Å) and 3 V at 3.10 Å [VSe₆ octahedron, uneven bonds, angles 75 to 101°]. Se1 has 1 Ga at 2.49 Å and 3 V at 2.76 Å. Se2 has 3 V at 2.46 Å.", "Formation energy: −0.712 eV per atom, from α-Ga (space group Cmce), bcc V (space group Im-3m) and trigonal Se (space group P3_121).", "Magnetism: ferromagnetic, with a net moment of 5.00 μB per formula unit (μ₀M = 0.202 T). The moments within atomic spheres, whose radii are about 0.4 of each atom's shortest bond and so grow with it, are V 1.20, Se1 −0.05, Se2 −0.08 μB.", "This is the lowest state found from six collinear starts. On the structure relaxed from parallel spins, rougher runs with fewer k-points give the states these energies in meV per V, by the share of V–V pairs that are opposed: parallel, 0; none at 3.10 Å, 2/3 at 4.32 Å and 2/3 at 6.46 Å, +10.5; 2/3 at 3.10 Å, none at 4.32 Å and 2/3 at 6.46 Å, +67; 2/3 at 3.10 Å, 2/3 at 4.32 Å and 2/3 at 6.46 Å, +73. With each relaxed and with the full k-points, the best other state lies 10.1 meV per V higher. The list leaves out further states, from +74 up.", "Band gap (BLYP): none, as the valence and conduction bands overlap, by at least 0.11 eV. The density of states at the Fermi level, averaged over about 0.1 eV, is 0.23 per eV per atom. Its spin polarisation is 100%, in favour of the minority spin. It is a half-metal: the majority spin has a gap of 0.75 eV, with the Fermi level 0.45 eV above the gap's lower edge."]}, "run_times": {"this_calculation": ["BLYP single point, 8 runs: from 9 s (13 atoms, 5×5×5 k-mesh, light settings) to 47 s (26 atoms, 64 k-points, spin-polarised, light settings) on 4 vCPUs (AMD EPYC), summing to 3.4 min.", "BLYP single point, 2 runs (26 atoms, spin-polarised): 12 s (64 k-points, light settings) and 39 s (216 k-points) on 16 vCPUs (AMD EPYC).", "BLYP relaxation, 2 runs (spin-polarised): 12 s (13 atoms, 6×6×6 k-mesh, 6 steps) and 2.1 min (26 atoms, 216 k-points, 5 steps) on 16 vCPUs.", "BLYP single point (13 atoms, 5×5×5 k-mesh, spin-polarised, light settings): 53 s on 4 vCPUs (AMD EPYC).", "BLYP single point with band energies, 2 runs (13 atoms, 432 k-points, spin-polarised): 25 s (bands at 108 k-points) and 29 s (bands at 47 k-points) on 16 vCPUs (AMD EPYC).", "BLYP single point with band energies, 2 runs (13 atoms, 432 k-points, bands at 13 k-points, spin-polarised): 38 to 41 s each on 4 vCPUs (AMD EPYC).", "Together these used 88 vCPU-minutes."]}}